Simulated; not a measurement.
{"property": "core-level binding energies and their shifts (XPS)", "surface": "hydroxylated wurtzite ZnO(0001), with 5.6 bridging OH per nm²", "species": "GaEt3 (triethylgallium), after a reaction on the surface. It is split into C4H10Ga (bonded to the surface's O) and C2H5 (bonded to the surface's Zn). Within the adsorbate 1 Ga–C bond opened. Within the slab 6 Zn–O bonds opened.", "structure_from": "r²SCAN+rVV10 in our DFT code relaxed it, after a search with a learned potential. That search was for the whole adsorbate and met this product on the way, so other products may lie lower, and the barrier to it wasn't calculated. In that functional it lies at -2.32 eV from the clean slab and the free adsorbate.", "series": ["Core levels of the products of the adsorption of compounds of Ga on hydroxylated wurtzite ZnO(0001), with 5.6 bridging OH per nm², changing the ligands", "Core levels of the products of the adsorption of the compounds MEt3 on hydroxylated wurtzite ZnO(0001), with 5.6 bridging OH per nm², changing the central atom M", "Core levels of the products of the adsorption of GaEt3 on hydroxylated crystalline oxides, changing the oxide"], "slab": "The slab was cut from the bulk crystal, with 4 bilayers, of which the lowest 2 are held. It has one OH for every two top Zn, at places that were sought with the learned potential PET-MAD and ranked in r²SCAN+rVV10. Its back has H on half of the O, which fills its bands. Here its cell has 27 H, 54 O, 48 Zn, Ga and 6 C in all, on 1.08 nm², which makes 0.92 of the added species per nm². The slab is undoped, so the field of the crystal's spontaneous polarisation isn't screened by carriers.", "definition": "A binding energy is the energy that takes one electron out of that atom's core shell, with the other electrons relaxed and the nuclei held, as in the main line of an X-ray photoelectron spectrum (XPS). It counts from the clean face's vacuum level, with the substrate's own lines held where they are on the clean face, as spectra are aligned in practice. A measured spectrum counts from the sample's Fermi level, and so lies several eV lower, so it's the distances between the lines here, the substrate's included, that compare with one. A shift is this line less the other, so that a positive one is a higher binding energy. Its initial-state part is the change in the depth of the shell's Kohn–Sham level without a hole, and its final-state part is the rest, which is negative where the hole is better screened. Satellites, multiplets and vibrations are left out.", "method": "Plane-wave PAW DFT in VASP 6.6.1, in r²SCAN, HSE06 and PBEsol, all on that one structure, with a cutoff of 450 eV, real-space projectors, Gaussian smearing of 0.05 eV, the Γ point, and the Coulomb kernel cut off across the vacuum. The PAW files are H, O, Zn, Ga_d and C. Each energy is the difference of two self-consistent total energies, with and without the hole (ΔSCF). The hole is spherical and has no spin, and the rest of the core is frozen. The runs have no spin. The electron leaves the slab. Our own classical correction turns the thin slab, with a hole in every cell, into a thick solid with one hole. It treats the hole as a charge in a layered dielectric (after Komsa and Pasquarello, Phys. Rev. Lett. 110, 095505, 2013), whose permittivity is the slab's own answer to a field in r²SCAN. With a hole the bands' fillings are held, with few or no empty bands, so VASP's warnings of too few bands and of their order are expected. The energy is minimised until a step gains under 3 meV, or for at most 16 steps (twice, if those still gain over 30), in PBEsol from the ground state's orbitals, and then in each other functional from the last one's. That aims at the state which grows out of the ground state, though where the hole pulls an empty level down, electrons can drift into it. Charges are Bader's, from critic2, and count the hole's own. They're only a rough guide to a shift, since a hole makes its atom's basin swell, and the border between two atoms of one element moves easily. So a species' gain of Bader electrons overstates what the hole draws from the slab, most of all where its atom is bonded to the surface. A bond here is a distance within about 0.4 Å of the sum of two covalent radii.", "scale": "The calculation gives only differences, so each functional is made to match one measured line of each element, which no shift depends on: Ga 2p3/2 at 1116.4 eV from the Fermi level in gallium (as given by the X-Ray Data Booklet), with HSE06 made to match r²SCAN on GaMe3 gas instead; C 1s at 290.84 eV in CH4 gas (as given by Wang and Chong, 2025); Zn 2p3/2 at 1021.8 eV from the Fermi level in zinc (as given by the X-Ray Data Booklet), with HSE06 made to match r²SCAN on ZnMe2 gas instead; O 1s at 539.9 eV in H2O gas (as given by Ozaki et al., 2016). ", "known_errors": "Our lab check was on OH, water and small molecules on oxides, half of them on TiO₂. r²SCAN missed 14 measured shifts between two lines of one element in one sample by 0.30 eV on average, or 11% of their mean size (HSE06 by 0.31 eV and PBEsol by 0.29 eV), and by 1.1 at most, and had the right sign in 14 of the 14 of 0.2 eV or more. It missed 4 distances between lines of unlike elements by 0.34 eV on average, or 0.16% (HSE06 by 0.26 eV and PBEsol by 0.53 eV), and by 0.5 at most. That met our own marks. It had no case like this one, with such a species on this sort of substrate, so these values' errors may be larger. The scale of Ga and Zn is set in a metallic crystal, and carries over to other materials less well. On such scales r²SCAN's binding energies of gases were off from measurements by -0.1 to +0.1 eV for Sn, -1.2 to -0.3 eV for Ti, -1.1 to -0.3 eV for Cr, +0.3 to +0.4 eV for Fe and +0.2 to +0.9 eV for Co (at most 0.3%), and no other element was tested. A distance between such a line and another element's has that error too, and shifts between like compounds should be surer. On the molecules by which we chose the PAW files, r²SCAN's shifts differed on average from those of all-electron PySCF, whose whole core relaxes, by 0.04 eV for Ga (2%; 4 molecules; 0.29 eV in the final-state part alone), 0.05 eV for C (1%; 10 molecules; 0.03 eV in the final-state part alone), 0.14 eV for Zn (6%; 3 molecules; 0.29 eV in the final-state part alone) and 0.03 eV for O (2%; 8 molecules; 0.05 eV in the final-state part alone). In tests on a few insulators and semiconductors, a line moved by 0.03 eV on average and 0.16 at most with the holes twice as far apart, at the same coverage (21 holes, in PBEsol); by 0.03 eV on average and 0.10 at most with a thicker slab (9 holes, in PBEsol); by 0.01 eV on average and 0.08 at most with a finer k-mesh (15 holes, in PBEsol); by 0.03 eV on average and 0.13 at most with a cutoff of 600 eV and exact projectors (9 holes, in r²SCAN). Between our thin slabs of one compound, the distance of the substrate's own lines from each other varies by up to about 0.4 eV (0.7 in SrTiO₃). No shift of a surface species from a free molecule was checked against measurements, and such a one also has the error of the face's vacuum level. The lines are for this coverage, and include the field of the species in the other cells. In three PBEsol tests outside metals, a quarter of the coverage moved a line by 0.14 to 0.37 eV, or 14 to 27% of the species' change to the vacuum level. A line also depends on its structure: bonds 0.02 Å shorter moved one molecule's Hf 4f by 0.22 eV.", "substrate": {"about": "Its own lines are of a hole on one atom near the clean slab's middle, which is only 5 Å under its outermost atoms, moved by their initial-state shifts to the mean of that element's atoms there.", "doubt": "This polar slab has a field of its own, which tilted the inner levels by about 0.14 eV a bilayer in a PBEsol test of one ending. That lowers the top's lines against the substrate's own by roughly 0.2 eV, which isn't taken out, and can be most of a shift.", "binding_energy_eV": {"Zn 2p3/2": {"r²SCAN": 1024.07, "HSE06": 1024.06, "PBEsol": 1024.09}, "O 1s": {"r²SCAN": 533.28, "HSE06": 533.11, "PBEsol": 533.52}}, "standard_deviation_of_those_atoms'_levels_in_r²SCAN_eV": {"Zn": 0.13, "O": 0.07}, "electronic_permittivity_in_the_slab's_middle_in_r²SCAN": 4.7, "change_of_the_vacuum_level_from_the_clean_face's_in_r²SCAN_eV": 1.44}, "lines": [{"line": "Ga 2p3/2", "atom": "Ga1", "which_is": "Ga in C4H10Ga, bonded to 2 C, and to 2 O of the surface", "atoms_like_it_with_itself": 1, "bond_lengths_ang": {"C": [1.98, 1.98], "surface O": [1.93, 1.94]}, "height_over_the_clean_face's_outermost_heavy_atom_ang": 1.9, "binding_energy_eV": {"r²SCAN": 1119.8, "HSE06": 1119.77, "PBEsol": 1119.75}, "shifts": [{"from": "free GaEt3's Ga bonded to 3 C", "eV": {"r²SCAN": -2.96, "HSE06": -2.99, "PBEsol": -2.92}, "initial-state_part_in_r²SCAN_eV": -2.13, "final-state_part_in_r²SCAN_eV": -0.83}], "in_r²SCAN": {"bader_charge_without_and_with_the_hole_e": [1.51, 1.82], "species'_gain_of_bader_electrons_with_the_hole": 0.27, "correction_for_the_hole's_images_already_included_eV": 3.46}}, {"line": "C 1s", "atom": "C2", "which_is": "C in C2H5, bonded to 2 H and C, and to Zn of the surface", "atoms_like_it_with_itself": 1, "bond_lengths_ang": {"H": [1.09, 1.1], "C": [1.53], "surface Zn": [2.0]}, "height_over_the_clean_face's_outermost_heavy_atom_ang": 0.8, "binding_energy_eV": {"r²SCAN": 286.24, "HSE06": 286.17, "PBEsol": 286.45}, "shifts": [{"from": "free GaEt3's C bonded to 2 H, C and Ga", "eV": {"r²SCAN": -3.24, "HSE06": -3.34, "PBEsol": -3.16}, "initial-state_part_in_r²SCAN_eV": -1.7, "final-state_part_in_r²SCAN_eV": -1.54}], "in_r²SCAN": {"bader_charge_without_and_with_the_hole_e": [-0.22, -1.11], "species'_gain_of_bader_electrons_with_the_hole": 0.38, "correction_for_the_hole's_images_already_included_eV": 3.22}}, {"line": "C 1s", "atom": "C3", "which_is": "C in C4H10Ga, bonded to 2 H, C and Ga", "atoms_like_it_with_itself": 2, "bond_lengths_ang": {"H": [1.09, 1.1], "C": [1.53], "Ga": [1.98]}, "height_over_the_clean_face's_outermost_heavy_atom_ang": 3.4, "binding_energy_eV": {"r²SCAN": 286.8, "HSE06": 286.77, "PBEsol": 287.0}, "shifts": [{"from": "free GaEt3's C bonded to 2 H, C and Ga", "eV": {"r²SCAN": -2.68, "HSE06": -2.75, "PBEsol": -2.61}, "initial-state_part_in_r²SCAN_eV": -1.69, "final-state_part_in_r²SCAN_eV": -0.99}], "in_r²SCAN": {"bader_charge_without_and_with_the_hole_e": [-0.32, -1.16], "species'_gain_of_bader_electrons_with_the_hole": 0.21, "range_of_the_like_atoms'_initial-state_shifts_from_this_one_eV": [0.0, 0.08], "correction_for_the_hole's_images_already_included_eV": 3.66}}, {"line": "C 1s", "atom": "C4", "which_is": "C in C2H5, bonded to 3 H and C", "atoms_like_it_with_itself": 1, "bond_lengths_ang": {"H": [1.09, 1.1, 1.1], "C": [1.53]}, "height_over_the_clean_face's_outermost_heavy_atom_ang": 1.5, "binding_energy_eV": {"r²SCAN": 287.56, "HSE06": 287.52, "PBEsol": 287.63}, "shifts": [{"from": "free GaEt3's C bonded to 3 H and C", "eV": {"r²SCAN": -2.76, "HSE06": -2.81, "PBEsol": -2.72}, "initial-state_part_in_r²SCAN_eV": -1.27, "final-state_part_in_r²SCAN_eV": -1.49}], "in_r²SCAN": {"bader_charge_without_and_with_the_hole_e": [0.03, -1.09], "species'_gain_of_bader_electrons_with_the_hole": 0.21, "correction_for_the_hole's_images_already_included_eV": 3.29}}, {"line": "C 1s", "atom": "C5", "which_is": "C in C4H10Ga, bonded to 3 H and C", "atoms_like_it_with_itself": 2, "bond_lengths_ang": {"H": [1.09, 1.09, 1.09], "C": [1.53]}, "height_over_the_clean_face's_outermost_heavy_atom_ang": 4.7, "binding_energy_eV": {"r²SCAN": 287.94, "HSE06": 287.89, "PBEsol": 288.04}, "shifts": [{"from": "free GaEt3's C bonded to 3 H and C", "eV": {"r²SCAN": -2.38, "HSE06": -2.44, "PBEsol": -2.3}, "initial-state_part_in_r²SCAN_eV": -1.52, "final-state_part_in_r²SCAN_eV": -0.86}], "in_r²SCAN": {"bader_charge_without_and_with_the_hole_e": [-0.02, -1.09], "species'_gain_of_bader_electrons_with_the_hole": 0.18, "range_of_the_like_atoms'_initial-state_shifts_from_this_one_eV": [0.0, 0.32], "correction_for_the_hole's_images_already_included_eV": 3.88}}, {"line": "Zn 2p3/2", "atom": "Zn6", "which_is": "surface Zn bonded to 3 O, and to C of the species", "atoms_like_it_with_itself": 1, "bond_lengths_ang": {"O": [1.98, 2.14, 2.14], "species C": [2.0]}, "height_over_the_clean_face's_outermost_heavy_atom_ang": -1.0, "binding_energy_eV": {"r²SCAN": 1023.94, "HSE06": 1023.89, "PBEsol": 1023.97}, "shifts": [{"from": "the substrate's own line", "eV": {"r²SCAN": -0.13, "HSE06": -0.17, "PBEsol": -0.12}, "initial-state_part_in_r²SCAN_eV": 0.15, "final-state_part_in_r²SCAN_eV": -0.28}], "in_r²SCAN": {"bader_charge_without_and_with_the_hole_e": [1.09, 1.65], "correction_for_the_hole's_images_already_included_eV": 3.04}}, {"line": "O 1s", "atom": "O7", "which_is": "surface O bonded to H and Zn, and to Ga of the species", "atoms_like_it_with_itself": 2, "bond_lengths_ang": {"H": [0.97], "Zn": [1.96], "species Ga": [1.93]}, "hydrogen_bonds": ["donated to O, 2.16 Å from the H"], "height_over_the_clean_face's_outermost_heavy_atom_ang": 0.6, "binding_energy_eV": {"r²SCAN": 534.52, "HSE06": 534.41, "PBEsol": 534.59}, "shifts": [{"from": "the substrate's own line", "eV": {"r²SCAN": 1.25, "HSE06": 1.3, "PBEsol": 1.07}, "initial-state_part_in_r²SCAN_eV": 0.1, "final-state_part_in_r²SCAN_eV": 1.15}], "in_r²SCAN": {"bader_charge_without_and_with_the_hole_e": [-1.31, -0.82], "range_of_the_like_atoms'_initial-state_shifts_from_this_one_eV": [0.0, 0.07], "correction_for_the_hole's_images_already_included_eV": 3.25}}, {"line": "Zn 2p3/2", "atom": "Zn8", "which_is": "surface Zn bonded to 4 O", "atoms_like_it_with_itself": 4, "bond_lengths_ang": {"O": [1.96, 1.98, 2.01, 2.05]}, "height_over_the_clean_face's_outermost_heavy_atom_ang": -1.3, "binding_energy_eV": {"r²SCAN": 1024.51, "HSE06": 1024.54, "PBEsol": 1024.49}, "shifts": [{"from": "the substrate's own line", "eV": {"r²SCAN": 0.44, "HSE06": 0.48, "PBEsol": 0.4}, "initial-state_part_in_r²SCAN_eV": 0.26, "final-state_part_in_r²SCAN_eV": 0.18}], "in_r²SCAN": {"bader_charge_without_and_with_the_hole_e": [1.29, 1.86], "range_of_the_like_atoms'_initial-state_shifts_from_this_one_eV": [0.0, 0.11], "correction_for_the_hole's_images_already_included_eV": 3.0}}, {"line": "O 1s", "atom": "O9", "which_is": "surface O bonded to H and 2 Zn", "atoms_like_it_with_itself": 2, "bond_lengths_ang": {"H": [0.96], "Zn": [2.05, 2.06]}, "hydrogen_bonds": ["accepted from O, 2.22 Å from the H"], "height_over_the_clean_face's_outermost_heavy_atom_ang": 0.2, "binding_energy_eV": {"r²SCAN": 534.48, "HSE06": 534.38, "PBEsol": 534.6}, "shifts": [{"from": "the substrate's own line", "eV": {"r²SCAN": 1.21, "HSE06": 1.27, "PBEsol": 1.07}, "initial-state_part_in_r²SCAN_eV": 0.2, "final-state_part_in_r²SCAN_eV": 1.01}], "in_r²SCAN": {"bader_charge_without_and_with_the_hole_e": [-1.27, -0.81], "correction_for_the_hole's_images_already_included_eV": 3.11}}], "agreement_of_the_functionals": {"shifts_whose_sign_they_agree_on": 9, "shifts_whose_sign_they_disagree_on": 0, "their_mean_span": "0.13 eV, or 7% of the shifts' mean size"}, "clean_face's_top_atoms'_binding_energies_in_r²SCAN_eV": ["O bonded to H and 3 Zn, 0.0 Å deep: 534.63", "Zn bonded to 5 O, 1.1 Å deep: 1024.53", "Zn bonded to 4 O, 1.4 Å deep: 1024.38", "O bonded to 4 Zn, 1.7 Å deep: 533.29", "O bonded to 4 Zn, 2.1 Å deep: 533.06"], "structure": {"about": "In Å, with z along the outward normal. The atoms with lines are numbered, and the rest of the species and the slab's nearest atoms follow.", "cell_ang": [[11.174, 0.0, 0.0], [-5.587, 9.677, 0.0], [0.0, 0.0, 27.0]], "atoms": ["Ga1 0.00 0.00 0.00", "C2 3.81 -0.08 -1.02", "C3 1.28 0.00 1.51", "C4 3.99 -1.48 -0.41", "C5 0.62 -0.50 2.80", "Zn6 2.98 -0.04 -2.84", "O7 0.29 1.45 -1.24", "Zn8 2.80 -3.38 -3.12", "O9 1.55 -4.17 -1.69", "H 4.41 -1.45 0.61", "H 3.04 -2.02 -0.35", "H 4.66 -2.11 -1.00", "H 4.80 0.40 -1.08", "H 3.23 0.55 -0.35", "H 0.28 -1.54 2.69", "H 1.31 -0.48 3.65", "H -0.26 0.09 3.07", "H 1.64 1.03 1.65", "H 2.16 -0.60 1.28", "C -2.34 1.45 0.99", "C -1.94 0.10 0.40", "H -1.84 1.63 1.95", "H -2.05 2.27 0.33", "H -3.42 1.53 1.19", "H -2.49 -0.08 -0.53", "H -2.21 -0.72 1.08", "H 1.86 -4.77 -1.00", "H 0.79 2.23 -0.96", "O 0.23 -1.48 -1.22", "O 3.86 -1.82 -3.64", "Zn 0.15 1.50 -3.20", "O 1.24 -0.03 -3.78", "O 1.02 -3.11 -3.95", "O 3.87 -5.02 -3.57", "Zn 0.22 -4.72 -3.16", "H 7.38 -1.68 -0.98", "O 3.85 1.75 -3.62", "H 7.39 1.66 -0.98", "H 0.73 -2.25 -0.92", "Zn 5.75 -1.71 -3.21", "O 7.40 -1.72 -1.94", "Zn 8.28 -0.03 -3.06", "O 7.39 1.67 -1.94", "Zn 5.75 1.65 -3.20", "O 1.56 4.11 -1.69", "Zn 3.86 -4.90 -5.61", "O 1.00 -6.36 -3.89", "Zn 2.81 -6.65 -3.18", "Zn 3.85 -1.67 -5.62", "O 2.96 -3.30 -6.33"]}, "run_times": ["the ground state of a slab in VASP, in PBEsol and then r²SCAN and then HSE06, with its answer to a field (136 atoms): 1,832 s on 16 vCPUs (Intel Xeon).", "a core hole of a slab in VASP, in PBEsol and then r²SCAN and then HSE06, 9 runs (136 atoms): 1,139 to 2,763 s each on 16 vCPUs (AMD EPYC, Intel Xeon)."]}